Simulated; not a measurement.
{"formula": "Ca2Bi2O5", "space_group": "P2_1/c", "property": "refractive index and optical absorption", "method": {"name": "r²SCAN by independent particles, moved to HSE06's gap, without excitons, local fields, phonons or spin–orbit coupling", "program": "dft", "known_error": "In our tests on 54 crystals with direct gaps over 1.2 eV, it missed the refractive index measured below the gap by 3% on average, while Abbe numbers were about a quarter too high, and absorption near the edge was often only half the measured."}, "notes": ["If p, d or f levels of Bi form a band edge, spin–orbit coupling mixes them, which can brighten a weak or forbidden transition, though not one that parity forbids, and can shrink the spread between polarisations.", "The onsets share the error of HSE06's gap. In our tests on 150 semiconductors to which it gave 1 to 4 eV, HSE06 missed the measured gap by 0.3 eV on average, and was up to about 1 eV too narrow in ionic ones.", "The remaining notes are on the crystal's structure and ground state.", "With spin–orbit coupling a gap in r²SCAN is usually too narrow, so it needn't be nearer the real one than the gap without."], "caution": "Some of these results are doubtful; see the notes after them.", "values": {"refractive_index_at_long_wavelengths": 2.22, "electronic_permittivity": 4.93, "refractive_index_at_589_nm": 2.33, "refractive_index_at_589_nm_by_polarisation": {"nearly perpendicular to the bc plane": 2.23, "along b": 2.3, "at 4° from c": 2.45}, "birefringence_at_long_wavelengths": 0.157, "birefringence_at_589_nm": 0.217, "abbe_number": 14, "onset_of_direct_absorption_at_1_per_μm_eV": 2.96, "onset_above_band_gap_eV": 0.07, "onset_of_direct_absorption_at_10_per_μm_eV": 4.1, "direct_absorption_at_589_nm_per_μm": 0, "efficiency_of_an_ideal_solar_cell_0.5_μm_thick_by_direct_absorption_percent": 5.0}, "structure": {"cell": {"a": 7.034, "b": 6.665, "c": 6.243, "beta": 104.15}, "sites": [["Ca", "4e", 0.3892, 0.0811, 0.2093], ["Bi", "4e", 0.1235, 0.6187, 0.2297], ["O", "2a", 0, 0, 0], ["O", "4e", 0.3104, 0.6779, 0.9396], ["O", "4e", 0.3339, 0.1041, 0.8197]], "relaxed_in": "r²SCAN", "starting_structure": "a guess, made by putting other elements into another crystal's structure, and relaxing or resizing it with learned potentials"}, "ground_state": {"method": "r²SCAN", "program": "dft", "energy_above_hull_meV_per_atom": 51, "magnetic_order": "none"}, "notes_on_the_results": {"notes": ["Every transition is moved up by 0.54 eV, which makes the least direct gap 2.89 eV, as in HSE06. That is also its band gap.", "The transition across r²SCAN's least direct gap, at Γ, is weak: its Kane energy 2|p|²/m is 0.14 eV, as a mean over polarisations. The first transition at that point whose mean Kane energy is 1 eV or more lies 2.15 eV higher.", "Some polarisation reaches 1 per μm at 2.95 eV, and at 3.97 eV all of them do, a spread of 1.03 eV. The first polarisation lies perpendicular to the ab plane and the last at 6° from a, 83° apart.", "Up to 10 eV, the mean ε₂, smoothed, has peaks of 6.0 at 5.2 eV and 6.5 at 6.1 eV.", "Sunlight (AM1.5G) offers 2.5 mA/cm² above the band gap of 2.89 eV, of which a film 500 nm thick on a mirror, with no reflection at its front, absorbs 2.1. With only the radiative loss of a perfect absorber with that gap, a film's efficiency would be 5.0%.", "Spin–orbit coupling, which is left out, narrows the least direct gap by 0.15 eV, and may move the onsets by as much. The Abbe number would be lower, with the edge so near to blue light.", "The remaining notes are on the crystal's structure and ground state.", "Another structure of this formula, one from the Materials Project in space group P-1, lies 44 meV per atom below the crystal.", "Without spin–orbit coupling, a wide gap in r²SCAN of an oxide of Bi is typically within about 10% of the measured edge of absorption."]}, "run_times": {"this_property": ["HSE06 single point with band energies (18 atoms, 36 k-points, bands at 2 k-points): 35 s on 16 vCPUs (AMD EPYC).", "r²SCAN single point with independent-particle optics, 2 runs (18 atoms, 60 k-points): 25 s (1 k-point for the optics, 47 empty bands) and 9.6 min (79 empty bands) on 4 vCPUs (AMD EPYC).", "Together these used 49 vCPU-minutes."]}}